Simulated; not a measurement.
{"formula": "Li2RuSnN", "space_group": "P4/mmm", "property": "barrier to an atom's migration", "of": {"atom": "Li", "mechanism": "interstitial", "path": "the easiest"}, "method": {"name": "a search for hops in the learned potential PET-MAD, which gave no path to be calculated in r²SCAN", "program": "UPET 0.3.1 and ASE 3.30", "known_error": "For self-interstitials in our tests, plain r²SCAN was within 0.06 eV of the measured barrier in four pure metals, and 0.8 eV above it in platinum."}, "notes": ["Within one search, any second potential only recalculates the energies, with no atom moved, and its figures aren't given here.", "The values leave out spin–orbit coupling."], "values": {"barrier_eV": null}, "structure": {"cell": {"a": 4.168, "c": 3.79}, "sites": [["Li", "2e", 0, 0.5, 0.5], ["Ru", "1a", 0, 0, 0], ["Sn", "1c", 0.5, 0.5, 0], ["N", "1b", 0, 0, 0.5]], "relaxed_in": "r²SCAN", "starting_structure": "a calculated one from the Alexandria database"}, "ground_state": {"method": "r²SCAN", "program": "dft", "energy_above_hull_meV_per_atom": 30, "magnetic_order": "none"}, "notes_on_the_results": {"notes": ["No barrier is given, since the perfect crystal is unstable in the learned potential PET-MAD: relaxed from small random shifts, its atoms end up to 0.3 Å from their sites, and its energy falls by 11 meV per atom, which is too far for the search to follow hops between those sites. That rests on structures that the potential relaxed and DFT didn't."]}, "run_times": {"this_property": ["The learned potential PET-MAD, relaxations and nudged elastic bands for an interstitial's hops, unfinished (81 atoms): 21 s on 16 vCPUs (AMD EPYC)."]}}